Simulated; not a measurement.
{"property": "hyperfine couplings of a paramagnetic defect, as ESR and ENDOR would see them", "host": "zinc-blende InP", "formula": "InP", "defect": "an interstitial In", "symbol": "In_i", "charge": 2, "spin_S": "1/2", "method": "Every coupling is calculated by DFT, and not measured, in the plane-wave PAW program VASP 6.6.1 (a patched build), with the tensors as in Szász, Hornos, Marsman and Gali (Phys. Rev. B 88, 075202). Each is under its method's name: the screened hybrid HSE06; DD-PBE0, an unscreened hybrid with a share of 1/ε∞ = 0.103 of exact exchange (with ε∞ from r²SCAN in our DFT code); the meta-GGA r²SCAN; or the GGA PBEsol. With less exact exchange a trapped carrier tends to spread further. The cell has 216 sites, on r²SCAN's lattice from our DFT code, with one mean-value k-point, a cutoff of 280 eV and the PAW files In and P_GW. The starting structure and the spin came from an earlier search over sites, shapes and spins, in r²SCAN and HSE06 in our DFT code. HSE06 relaxed it at that spin, aiming at forces under 0.05 eV/Å. Each method was then made self-consistent at that one structure and spin, from HSE06's orbitals. To show the one k-point's error, which is probably smaller in the hybrids, PBEsol was also run on a 2×2×2 Monkhorst–Pack mesh. It leaves out the frozen core's polarisation at In and P. No quadrupole coupling is given for In, as the field gradient there depends too much on the PAW file or on spin–orbit coupling. The calculation is scalar-relativistic, with no spin–orbit coupling, and so has no g shift and no orbital term. It has no vibrations either. Nuclear spins, moments and abundances are from EasySpin's table, after Stone (IAEA INDC(NDS)-0658 and 0650).", "lab_check": "For nuclei other than transition-metal guests' own, the method passed its check against 73 measured couplings of 45 centres: HSE06's median error in a coupling's size was 7%, with 65 within 30%. DD-PBE0's was 7%, r²SCAN's 10% and PBEsol's 19%. HSE06's median error in 16 measured quadrupole couplings' sizes was 8%, and 58 of 71 centres had the point group of their source's model. Signs weren't checked, and many of the measured values were read from abstracts or from others' tables. Another 8 measured centres have no finished calculation.", "known_error": "In tests in HSE06 on a few centres, the largest coupling of the atom with the most spin changed by up to 7% in a cell twice as large (5 centres, in SiC, AlN, Si₃N₄ and HfO₂), by up to 3% with a higher cutoff and finer grids (9 centres), and by under 1% when relaxed further (10). In the first two of those tests, weaker couplings changed by up to 11% and 6%. All of those were at the Γ point. For five more centres in smaller cells of InGaZnO₄, In₂O₃ and ZnO, three of them at a mean-value point, the higher cutoff and finer grids changed none by over 4%. In narrower gaps the spin reaches further, and the errors are larger: for Se⁺ in Si, in PBEsol, 512 sites on a mesh changed the nearest Si's coupling by about 20%, and a weaker one by over a factor of two. Each PAW file was tested on a few small radicals or free ions, against all-electron X2C in PySCF in the same functional, with the coupling's operator by our own code. Each isotope below has VASP's error in a for the worst test with s-like spin, and for the worst with pure p or d spin, whose a comes from polarisation alone, where there was such a test. Those errors are percentages of the all-electron HSE06 value, and a positive one lies on the side away from zero. With p or d spin, much of r²SCAN's and PBEsol's difference from HSE06 in a is this error in the core's treatment, so b and the atoms' spins compare the functionals more fairly. The field gradients weren't tested in that way. Quadrupole couplings of B, Zn, Ga, Ge and In may be somewhat off. Searching 47 defects again, with three times the random moves, found a state that was over 0.1 eV lower at 5 of their 154 stable charges (3%), all in oxides.", "definitions": "Couplings are for H = S·A·I, with the state's whole spin S, and include the sign of the isotope's magnetic moment. The isotropic part a is the contact term. The axial part b is half of the dipolar principal value of largest size, so an axial tensor has a + 2b along its axis and a − b across it. At g = 2, 28.0 MHz splits a line by 1 mT. Vzz is the electric field gradient's principal value of largest size, and η is |Vxx − Vyy|/|Vzz|. In the methods other than HSE06, b and Vzz are from the principal values whose axes lie nearest to HSE06's. An atom's spin is the net spin, in electrons, of all the space that is nearer to it than to any other atom, so a vacancy's is shared among its neighbours. The parts by angular momentum are those within its PAW sphere, which misses much of a diffuse orbital and can take in some of a neighbour's. Places are in Å from the defect's middle. They and the axes are in the Cartesian frame of the primitive cell below. A small v is a vacancy.", "structure_in_HSE06": {"in_words": "One In lies between the sites, with 4 P at 2.62 Å and 6 In at 3.14 Å.", "atoms_as_element_x_y_z_spin": ["In 0.00 0.00 0.00 0.24", "P -1.51 -1.51 -1.51 0.05", "P -1.51 1.51 1.52 0.05", "P 1.51 1.51 -1.51 0.05", "P 1.51 -1.51 1.51 0.05", "In 0.00 3.14 0.00 0.01", "In -3.14 0.00 0.00 0.01", "In 0.00 0.00 -3.14 0.01", "In 3.14 0.00 0.00 0.01", "In 0.00 0.00 3.14 0.01", "In 0.00 -3.14 0.00 0.01"]}, "spin_on_all_atoms_by_element": {"HSE06": {"In": 0.57, "P": 0.43}, "DD-PBE0": {"In": 0.55, "P": 0.45}, "r²SCAN": {"In": 0.55, "P": 0.45}, "PBEsol": {"In": 0.53, "P": 0.47}, "PBEsol on the mesh": {"In": 0.53, "P": 0.47}}, "isotopes": {"¹¹⁵In": {"I": "9/2", "γ/2π_MHz/T": 9.386, "Q_barn": 0.77, "natural_abundance_percent": 95.71, "tests_on_radicals": {"with s-like spin": {"all_electron_a_in_HSE06_MHz": 3007, "VASP's_error_percent": {"HSE06": -1, "r²SCAN": 1, "PBEsol": 4}}, "with pure p spin": {"all_electron_a_in_HSE06_MHz": -489, "VASP's_error_percent": {"HSE06": 8, "r²SCAN": 53, "PBEsol": 2}}, "VASP's_error_in_b_in_HSE06_percent": 2}}, "³¹P": {"I": "1/2", "γ/2π_MHz/T": 17.251, "natural_abundance_percent": 100.0, "tests_on_radicals": {"with s-like spin": {"all_electron_a_in_HSE06_MHz": 1159, "VASP's_error_percent": {"HSE06": 2, "r²SCAN": -4, "PBEsol": 3}}, "with pure p spin": {"all_electron_a_in_HSE06_MHz": 131, "VASP's_error_percent": {"HSE06": 14, "r²SCAN": -21, "PBEsol": 31}}, "VASP's_error_in_b_in_HSE06_percent": -1}}}, "about_the_shells": "No symmetry was imposed on the runs. The approximate point group has those of the crystal's operations that keep the nearby atoms within 0.07 Å (0.2 Å in a flexible network, if its bonds match), and the main spins and their couplings within 15%, in HSE06 or on a mesh if one was run. Spins and tensors are averaged over it, since the supercell and its k-point often have less symmetry than the defect. Where they split like nuclei by more than that, the group found is too low. A shell is the nuclei of one element that lie about as far from the defect's middle and whose principal values match within about 5% of the largest, by symmetry or by chance. Its values are their mean, and its place, neighbours and axis are those of one of them. Only the defect's own atoms, those with the most spin and the most strongly coupled are given, and none that lies nearly as close to the defect's image in the next cell. The values are for one frozen structure, whose spin can be gathered on fewer atoms than ESR finds. A real centre that hops or tunnels between like distortions shows their average, and one on another of the host's sites may differ.", "approximate_point_group": "Td", "shells": [{"nucleus": "¹¹⁵In", "count": 1, "role": "the defect's own and the one with the most spin in HSE06", "place_Å": "0.00 0.00 0.00", "neighbours": "4 P at 2.62 Å and 6 In at 3.14 Å", "spin_on_each_atom": {"HSE06": 0.237, "DD-PBE0": 0.221, "r²SCAN": 0.223, "PBEsol": 0.203, "PBEsol on the mesh": 0.203}, "spin_in_its_sphere_in_HSE06": {"s": 0.237, "p": -0.003, "d": -0.003}, "isotropic_a_MHz": {"HSE06": 6933, "DD-PBE0": 6458, "r²SCAN": 6744, "PBEsol": 5848, "PBEsol on the mesh": 5851}, "axial_b_MHz": {"HSE06": 0.0, "DD-PBE0": 0.0, "r²SCAN": 0.0, "PBEsol": 0.0, "PBEsol on the mesh": 0.0}, "principal_values_in_HSE06_MHz": [6933, 6933, 6933]}, {"nucleus": "¹¹⁵In", "count": 4, "place_Å": "3.04 -3.04 3.04", "from_the_nearest_atom_with_the_most_spin_Å": 5.26, "neighbours": "4 P at 2.54 to 2.64 Å", "spin_on_each_atom": {"HSE06": 0.058, "DD-PBE0": 0.055, "r²SCAN": 0.056, "PBEsol": 0.052, "PBEsol on the mesh": 0.052}, "spin_in_its_sphere_in_HSE06": {"s": 0.016, "p": 0.048, "d": 0.003}, "isotropic_a_MHz": {"HSE06": 374, "DD-PBE0": 364, "r²SCAN": 390, "PBEsol": 359, "PBEsol on the mesh": 360}, "axial_b_MHz": {"HSE06": 28.6, "DD-PBE0": 27.2, "r²SCAN": 28.1, "PBEsol": 25.2, "PBEsol on the mesh": 25.2}, "principal_values_in_HSE06_MHz": [431, 345, 345], "axis_of_b_in_HSE06": "0.58 -0.58 0.58"}, {"nucleus": "³¹P", "count": 4, "place_Å": "-1.51 1.51 1.52", "from_the_nearest_atom_with_the_most_spin_Å": 2.62, "neighbours": "5 In at 2.62 to 2.69 Å", "spin_on_each_atom": {"HSE06": 0.053, "DD-PBE0": 0.054, "r²SCAN": 0.052, "PBEsol": 0.054, "PBEsol on the mesh": 0.054}, "spin_in_its_sphere_in_HSE06": {"s": 0.008, "p": 0.013, "d": 0.007}, "isotropic_a_MHz": {"HSE06": 169, "DD-PBE0": 157, "r²SCAN": 163, "PBEsol": 148, "PBEsol on the mesh": 147}, "axial_b_MHz": {"HSE06": 9.63, "DD-PBE0": 10.1, "r²SCAN": 8.92, "PBEsol": 10.2, "PBEsol on the mesh": 10.2}, "principal_values_in_HSE06_MHz": [188, 159, 159], "axis_of_b_in_HSE06": "-0.58 0.58 0.58"}, {"nucleus": "³¹P", "count": 12, "place_Å": "4.45 -1.47 4.45", "from_the_nearest_atom_with_the_most_spin_Å": 6.46, "neighbours": "4 In at 2.54 to 2.57 Å", "spin_on_each_atom": {"HSE06": 0.012, "DD-PBE0": 0.013, "r²SCAN": 0.013, "PBEsol": 0.013, "PBEsol on the mesh": 0.013}, "spin_in_its_sphere_in_HSE06": {"s": 0.001, "p": 0.005}, "isotropic_a_MHz": {"HSE06": 16.0, "DD-PBE0": 15.4, "r²SCAN": 18.4, "PBEsol": 15.5, "PBEsol on the mesh": 15.4}, "axial_b_MHz": {"HSE06": 3.68, "DD-PBE0": 3.86, "r²SCAN": 3.88, "PBEsol": 3.85, "PBEsol on the mesh": 3.86}, "principal_values_in_HSE06_MHz": [23.4, 12.5, 12.2], "axis_of_b_in_HSE06": "0.67 0.33 0.67"}, {"nucleus": "³¹P", "count": 12, "place_Å": "-1.51 -1.51 4.48", "from_the_nearest_atom_with_the_most_spin_Å": 4.96, "neighbours": "4 In at 2.52 to 2.57 Å", "spin_on_each_atom": {"HSE06": 0.003, "DD-PBE0": 0.003, "r²SCAN": 0.003, "PBEsol": 0.003, "PBEsol on the mesh": 0.003}, "spin_in_its_sphere_in_HSE06": {"p": 0.001}, "isotropic_a_MHz": {"HSE06": 7.9, "DD-PBE0": 8.36, "r²SCAN": 9.36, "PBEsol": 9.37, "PBEsol on the mesh": 9.65}, "axial_b_MHz": {"HSE06": 0.97, "DD-PBE0": 1.0, "r²SCAN": 1.01, "PBEsol": 0.99, "PBEsol on the mesh": 1.0}, "principal_values_in_HSE06_MHz": [9.83, 7.0, 6.86], "axis_of_b_in_HSE06": "-0.57 -0.57 0.59"}, {"nucleus": "³¹P", "count": 12, "place_Å": "7.39 1.48 -7.39", "from_the_nearest_atom_with_the_most_spin_Å": 10.55, "neighbours": "4 In at 2.55 Å", "spin_on_each_atom": {"HSE06": 0.003, "DD-PBE0": 0.004, "r²SCAN": 0.004, "PBEsol": 0.004, "PBEsol on the mesh": 0.004}, "spin_in_its_sphere_in_HSE06": {"p": 0.002}, "isotropic_a_MHz": {"HSE06": 7.12, "DD-PBE0": 7.52, "r²SCAN": 8.52, "PBEsol": 8.84, "PBEsol on the mesh": 8.66}, "axial_b_MHz": {"HSE06": 0.88, "DD-PBE0": 0.97, "r²SCAN": 0.99, "PBEsol": 1.06, "PBEsol on the mesh": 1.05}, "principal_values_in_HSE06_MHz": [8.88, 6.34, 6.15], "axis_of_b_in_HSE06": "-0.65 0.39 0.65"}], "agreement_between_methods": {"about": "Each is against HSE06. The overlap is 1 − Σ|s − s′|/Σ(|s| + |s′|) over all atoms, and is 1 where their spins are the same. The counts and the mean are over the shells above that have a principal value of 5 MHz or more in HSE06, and the mean is of the changes' sizes, in the principal value whose axis lies nearest to that of HSE06's largest.", "DD-PBE0": {"overlap_of_the_atoms'_spins": 0.97, "shells_with_the_same_sign_of_a": "6 of 6", "same_strongest_shell": true, "mean_change_in_the_largest_principal_value_percent": 5}, "r²SCAN": {"overlap_of_the_atoms'_spins": 0.97, "shells_with_the_same_sign_of_a": "6 of 6", "same_strongest_shell": true, "mean_change_in_the_largest_principal_value_percent": 9}, "PBEsol": {"overlap_of_the_atoms'_spins": 0.94, "shells_with_the_same_sign_of_a": "6 of 6", "same_strongest_shell": true, "mean_change_in_the_largest_principal_value_percent": 12}}, "host_crystal": {"space_group": "F-43m", "primitive_cell_Å": ["2.9534 -2.9534 0.0000", "-2.9534 0.0000 -2.9533", "2.9534 2.9534 0.0000"], "supercell_matrix": [[-3, -6, -3], [-3, 0, 3], [-3, 0, -3]], "nearest_image_Å": 17.7}, "run_times": ["a rough start in PBEsol or PBEsol+U, an HSE06 relaxation, and the couplings in HSE06 and then in the three other methods, and in PBEsol on a mesh, in VASP (217 atoms): 6,483 s on 32 vCPUs (AMD EPYC)."]}